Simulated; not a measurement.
{"formula": "RbCrVI6", "space_group": "P312", "property": "orbital make-up of the electronic states", "method": {"name": "r²SCAN+U+rVV10 (U = 1 eV on Cr and 1 eV on V), with Löwdin's projections of the states", "program": "our DFT code", "known_error": "In our tests on eleven compounds of Cr to Ni, VASP's U, which acts on other orbitals than our DFT code's, gave the d states 1 to 9 points more of the valence edge, in one made the lowest empty state another band's, and moved the d states' centre up by up to 0.4 eV and the anion's p down by up to 0.6 in the five where those were compared, while another choice of orbitals often changes a share by 10 to 60% of itself."}, "notes": ["Our DFT code projects the states on free atoms' orbitals, made orthogonal by Löwdin's method, and our own script averages over energy, so counts and shares are approximate.", "A shell's centre is the mean energy of the middle 80% of its filled states, over all its element's atoms, and its marks are the means around their 10% and 90% points. Its count includes its share of the bonds, so a formally empty shell has one too.", "Energies are from the valence-band top, and states are counted down to −17 eV. A shell may have gaps between its marks, so its centre is a mean and needn't be a level. Weight in a distant band can pull a mark far out, and the centre too.", "The U lowers the filled states of the shell that it acts on and raises the empty ones, so these figures depend on its size.", "The shares of the highest filled and the lowest empty state are means over any states that are degenerate with them. Those within 0.3 eV can differ, since a flatter band nearby can outweigh that state.", "The rest of the states lies in shells that aren't named, such as most elements' outer s, or in no orbital, as between the atoms. Most metals' empty p shells aren't projected on, so their neighbours' counts and shares take in part of that weight.", "These states are calculated without spin–orbit coupling, which would split I 5p and Rb 4p.", "The remaining notes are on the crystal's structure and ground state.", "In our tests on five chlorides and bromides, the gap in r²SCAN with a U was up to 1.5 eV too narrow.", "r²SCAN+U+rVV10 can choose the wrong magnetic order, or give one to a crystal that really has none."], "caution": "The crystal's structure or ground state is in some doubt; see the notes after the results.", "values": {"filled_shells": {"Rb 4p": {"electrons_per_atom": 6.0, "centre_eV": -10.85, "lower_mark_eV": -10.9, "upper_mark_eV": -10.8}, "Cr 3d": {"electrons_per_atom": 4.7, "centre_eV": -2.84, "lower_mark_eV": -4.0, "upper_mark_eV": -1.7}, "V 3d": {"electrons_per_atom": 3.7, "centre_eV": -0.81, "lower_mark_eV": -2.8, "upper_mark_eV": -0.1}, "I 5p": {"electrons_per_atom": 5.4, "centre_eV": -2.25, "lower_mark_eV": -3.8, "upper_mark_eV": -1.0}}, "shares_within_0.3_eV_of_the_valence_band_top_percent": {"V 3d": 71, "I 5p": 26, "Cr 3d": 1, "the rest": 1}, "shares_within_0.3_eV_of_the_conduction_band_bottom_percent": {"I 5p": 47, "Cr 3d": 46, "V 3d": 2, "the rest": 5}, "shares_of_the_highest_filled_state_percent": {"V 3d": 64, "I 5p": 33, "Cr 3d": 2, "the rest": 1}, "shares_of_the_lowest_empty_state_percent": {"Cr 3d": 48, "I 5p": 44, "V 3d": 2, "the rest": 7}, "other_spins_edge_below_the_valence_band_top_eV": 0.74, "other_spins_edge_above_the_conduction_band_bottom_eV": 1.87, "top_and_bottom_have_opposite_spins": false}, "structure": {"cell": {"a": 7.204, "c": 8.077}, "sites": [["Rb", "1a", 0, 0, 0], ["Cr", "1d", "1/3", "2/3", 0.5], ["V", "1f", "2/3", "1/3", 0.5], ["I", "6l", 0.0086, 0.3668, 0.6968]], "relaxed_in": "r²SCAN+U+rVV10 (U = 1 eV on Cr and 1 eV on V)", "starting_structure": "a calculated one from the Alexandria database"}, "ground_state": {"method": "r²SCAN+U+rVV10", "program": "our DFT code", "energy_above_hull_meV_per_atom": 46, "magnetic_order": "ferromagnetic", "kind_of_order_is_decided_in_this_method": false}, "notes_on_the_results": {"notes": ["The highest energy at which Rb 4p holds most of the states is −10.75 eV, and the next band begins 6.10 eV above that.", "The remaining notes are on the crystal's structure and ground state.", "The magnetic order is undecided, since the lowest states are too close to rank with confidence.", "The gap depends on the order: in r²SCAN+U+rVV10 and on the same k-points, another state, with opposed spins and no net moment, has a gap that is 0.06 eV wider."]}, "run_times": {"this_property": ["Our DFT code, r²SCAN+U+rVV10 single point with density of states (9 atoms, 100 k-points, 567-point k-mesh for the density of states, spin-polarised): 95 s on 16 vCPUs (Intel Xeon)."]}}